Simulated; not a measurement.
{"formula": "WO2Cl2", "space_group": "Pmc2_1", "property": "one free layer's structure and bands, and the energy to peel it off the crystal", "method": {"name": "r²SCAN+rVV10, with HSE06 for the gap that is marked so", "program": "dft", "known_error": "In our tests its exfoliation energies lay within the wide scatter of measurements for three crystals and 35% under the one measurement for a fourth, the gaps of 11 monolayers were on average a fifth narrower than tunnelling spectra give on a substrate (which itself narrows them), and the ionisation energies of three dichalcogenides were within 0.15 eV of the usual values on a substrate, so that with the narrow gaps their affinities came out 0.4 to 0.6 eV too large, while wide-gap BN's ionisation energy was 1.5 eV too small. Those tests were all without HSE06."}, "notes": ["X lies along the layer's a, and Y along its b.", "The layer's other figures leave out spin–orbit coupling.", "The shortest contact between the crystal's layers is Cl–Cl.", "The layer was relaxed with about 14 Å of vacuum between its images, keeping its symmetry, and wasn't tested for distortions or unstable vibrations. Its cell is converged to about 0.3% by its stress, with any steps made between relaxations in fixed cells.", "The space group and the ground state are the bulk crystal's, as are the sizes of the errors in the later notes, though their warnings about the method hold for the layer too.", "The remaining notes are on the crystal's structure and ground state.", "The gap in r²SCAN+rVV10 is typically 20 to 30% too narrow, by our tests."], "caution": "Some of these results are doubtful; see the notes after them.", "values": {"exfoliation_energy_meV_per_Å2": 5.7, "exfoliation_energy_meV_per_atom": 17, "exfoliation_energy_from_a_better_stacking_meV_per_Å2": 11.4, "layer_band_gap_eV": 2.53, "layer_gap_is_direct": null, "layer_least_direct_gap_eV": 2.6, "layer_least_direct_gap_at": "Γ", "layer_band_gap_hse06_eV": 3.27, "layer_band_gap_with_spin_orbit_eV": 2.46, "layer_ionisation_energy_eV": 8.39, "layer_electron_affinity_eV": 5.86, "layer_magnetic_order": "none", "layer_thickness_between_outermost_nuclei_Å": 4.53, "layer_strain_when_freed_percent": 0.0, "layer_spacing_in_the_crystal_Å": 7.98, "shortest_contact_between_layers_Å": 3.45}, "structure": {"free_layer": {"layer_group_in_its_standard_setting": "pb2_1m", "cell": {"a": 3.865, "b": 7.623, "gamma": 90.0}, "columns": ["element", "x", "y", "height_Å"], "atoms": [["W", 0.4446, 0.5085, 0.0], ["W", 0.5554, 0.0085, 0.0], ["O", 0.0075, 0.9915, 0.0], ["O", 0.4929, 0.7393, 0.0], ["O", 0.5071, 0.2393, 0.0], ["O", 0.9925, 0.4915, 0.0], ["Cl", 0.4835, 0.9749, -2.264], ["Cl", 0.5165, 0.4749, -2.264], ["Cl", 0.4835, 0.9749, 2.264], ["Cl", 0.5165, 0.4749, 2.264]], "relaxed_in": "r²SCAN+rVV10"}, "bulk_crystal": {"cell": {"a": 7.978, "b": 3.865, "c": 7.623}, "sites": [["W", "2a", 0, 0.0554, 0], ["O", "2a", 0, 0.0071, 0.2308], ["O", "2a", 0, 0.4925, 0.483], ["Cl", "4c", 0.2838, 0.0165, 0.4664]], "relaxed_in": "r²SCAN+rVV10", "starting_structure": "a calculated one from the Materials Project"}}, "ground_state": {"method": "r²SCAN+rVV10", "program": "dft", "energy_above_hull_meV_per_atom": 17, "magnetic_order": "none"}, "notes_on_the_results": {"notes": ["By an estimate from runs of rigid layers, the crystal would gain 5.7 meV/Å² by sliding its layers to another stacking.", "The layer's gap comes out indirect, with its valence top at X and its conduction bottom at Γ, but by under 0.1 eV, too little for the method to settle.", "In HSE06, by the DFT code, at the same positions and without spin–orbit coupling, the layer's gap is 3.27 eV, direct or nearly so. The crystal's gap in HSE06 is 3.22 eV.", "In the DFT code's r²SCAN+rVV10, the layer's gap is 2.46 eV with spin–orbit coupling and 2.53 eV without.", "The remaining notes are on the crystal's structure and ground state.", "The crystal lies 17 meV per atom above another structure of this formula, one from our own calculations in space group Cc."]}, "run_times": {"this_property": ["r²SCAN+rVV10 single point, 27 runs (10 atoms): from 10 s (12 k-points, cell with vacuum) to 21 s (72 k-points) on 4 vCPUs, summing to 6.8 min.", "r²SCAN+rVV10 relaxation in a fixed cell, 3 runs (10 atoms, 18 k-points, cell with vacuum): from 15 s (2 steps) to 23 s (6 steps) on 4 vCPUs (AMD EPYC), summing to 54 s.", "r²SCAN+rVV10 single point with band energies, 2 runs (10 atoms, 18 k-points, bands at 45 k-points, cell with vacuum): 12 to 24 s each on 16 vCPUs.", "r²SCAN+rVV10 single point with band energies, 2 runs (10 atoms, 18 k-points, bands at 16 k-points, cell with vacuum): 13 to 25 s each on 4 vCPUs (AMD EPYC).", "HSE06 single point with band energies (10 atoms, 24 k-points, bands at 4 k-points, cell with vacuum): 18 s on 32 vCPUs (AMD EPYC).", "HSE06 single point with band energies (10 atoms, 54 k-points, bands at 4 k-points): 22 s on 16 vCPUs (AMD EPYC).", "r²SCAN+rVV10+SOC single point with band energies (10 atoms, 12 k-points, bands at 12 k-points, cell with vacuum): 13 s on 16 vCPUs (AMD EPYC).", "Together these used 62 vCPU-minutes."]}}